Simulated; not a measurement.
{"formula": "CH3NH3AsO2·H2O", "space_group": "P2_1", "property": "band gap under pressure", "method": {"name": "r²SCAN+rVV10, from cells of slightly less and more volume with the shape and atoms relaxed, at 0 K", "program": "dft", "known_error": "In our tests of r²SCAN on nine mostly stiff crystals without moments, the gap's dE/d ln V was on average 1.0 eV from the measured one and its dE/dP 7 meV per GPa, though a soft crystal's error per GPa can be many times that."}, "notes": ["Its molecules, chains or layers are only weakly bound to one another, so the modulus, and any slope per GPa, is rough.", "The remaining notes are on the crystal's structure and ground state.", "The gap in r²SCAN+rVV10 is typically 20 to 30% too narrow, by our tests."], "caution": "Some of these results are doubtful; see the notes after them.", "structure": {"cell": {"a": 5.411, "b": 4.652, "c": 10.226, "beta": 94.47}, "sites": [["C", "2a", 0.0411, 0, 0.1603], ["H", "2a", 0.1102, 1.0002, 0.3623], ["H", "2a", 0.1212, 0.4986, 0.9097], ["H", "2a", 0.149, 0.1939, 0.1462], ["H", "2a", 0.1491, 0.6806, 0.6899], ["H", "2a", 0.1453, 0.3096, 0.6904], ["H", "2a", 0.1549, 0.8116, 0.145], ["H", "2a", 0.4206, 0.0025, 0.85], ["H", "2a", 0.4989, 0.8283, 0.9804], ["As", "2a", 0.4371, 0.4883, 0.395], ["O", "2a", 0.3004, 0.9944, 0.6877], ["O", "2a", 0.4349, 0.1094, 0.4431], ["O", "2a", 0.4859, 0.5156, 0.0635], ["N", "2a", 0.0415, 0.4964, 0.7048]], "relaxed_in": "r²SCAN+rVV10", "starting_structure": "a measured one from the Crystallography Open Database"}, "values": {"gap_slope_with_pressure_meV_per_GPa": 21.0, "gap_slope_with_log_volume_eV": -0.45, "least_direct_gap_slope_with_log_volume_eV": -0.29, "hydrostatic_bulk_modulus_GPa": 21.7}, "ground_state": {"method": "r²SCAN+rVV10", "program": "dft", "energy_above_hull_meV_per_atom": 66, "band_gap_eV": 4.23, "magnetic_order": "none"}, "notes_on_the_results": {"notes": ["With 2% less and more volume (steps of 0.02 in ln V), and the shape and atoms relaxed, the pressure changes by +0.46 and −0.41 GPa, which is a bulk modulus of 21.7 GPa. Each 1% of volume changes a by 0.51%, b by 0.10% and c by 0.39%, and the angles too.", "The r²SCAN+rVV10 gap changes by +9 meV when squeezed and by −9 meV when stretched, so dE/d ln V is −0.45 eV and dE/dP is 21.0 meV per GPa.", "The least direct gap changes by +6 meV when squeezed and by −6 meV when stretched, so its dE/d ln V is −0.29 eV and its dE/dP is 13.4 meV per GPa.", "A slope of under 1 eV in the volume is within the method's error, so even its sign is unsure."]}, "run_times": {"this_property": ["r²SCAN+rVV10 relaxation in a fixed cell, 9 runs (28 atoms, 168 k-points): from 15 s (1 step) to 43 s (7 steps) on 16 vCPUs (AMD EPYC), summing to 4.8 min.", "r²SCAN+rVV10 single point with band energies, 3 runs (28 atoms, 40 k-points): from 9 s (bands at 46 k-points) to 9 s (bands at 47 k-points) on 16 vCPUs (AMD EPYC), summing to 27 s.", "Together these used 84 vCPU-minutes."]}}